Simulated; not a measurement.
{"formula": "LaPdCuGa", "space_group": "R3m", "property": "orbital make-up of the electronic states", "method": {"name": "r²SCAN, with Löwdin's projections of the states", "program": "our DFT code", "known_error": "In our tests on 61 crystals, our DFT code and VASP agreed within 0.05 eV on a centre and 1 point on a share nine times in ten, but another choice of orbitals often changes a share by 10 to 60% of itself, and typically moves a centre by 0.1 eV, or by 0.3 for an early metal's d and 0.7 for a metal's p."}, "notes": ["Our DFT code projects the states on free atoms' orbitals, made orthogonal by Löwdin's method, and our own script averages over energy, so counts and shares are approximate.", "A shell's centre is the mean energy of the middle 80% of its filled states, over all its element's atoms, and its marks are the means around their 10% and 90% points. Its count includes its share of the bonds, so a formally empty shell has one too.", "Energies are from the Fermi level, and states are counted down to −12 eV, or −17 for La 5d, Ga 4s and Ga 4p. A shell may have gaps between its marks, so its centre is a mean and needn't be a level. Weight in a distant band can pull a mark far out, and the centre too.", "Densities of states are of both spins, and are converged to about 5%, except beside narrow peaks and in dips. Those at the Fermi level are averaged over about 0.1 eV, so beside a steep edge they take in its tail.", "The rest of the states lies in shells that aren't named, such as most elements' outer s, or in no orbital, as between the atoms. Most metals' empty p shells aren't projected on, so their neighbours' counts and shares take in part of that weight.", "The d shell of La is wide enough to take in part of the neighbours' states, so its weight in the filled states and at the Fermi level can be too high.", "The f shell of La is empty in the free atom, so its count is mixed in from other states, and its weight in the filled states and at the Fermi level depends much on the projection."], "structure": {"cell": {"a": 4.343, "c": 14.891}, "sites": [["La", "3a", 0, 0, 0], ["Pd", "3a", 0, 0, 0.2019], ["Cu", "3a", 0, 0, 0.7997], ["Ga", "3a", 0, 0, 0.4911]], "relaxed_in": "r²SCAN", "starting_structure": "a calculated one from the Alexandria database"}, "values": {"filled_shells": {"La 5d": {"electrons_per_atom": 2.0, "centre_eV": -2.29, "lower_mark_eV": -5.9, "upper_mark_eV": -0.2}, "La 4f": {"electrons_per_atom": 0.2, "centre_eV": -1.91, "lower_mark_eV": -4.4, "upper_mark_eV": -0.2}, "Pd 4d": {"electrons_per_atom": 9.3, "centre_eV": -3.43, "lower_mark_eV": -4.7, "upper_mark_eV": -2.2}, "Cu 3d": {"electrons_per_atom": 9.7, "centre_eV": -3.3, "lower_mark_eV": -4.2, "upper_mark_eV": -2.5}, "Ga 4s": {"electrons_per_atom": 1.2, "centre_eV": -6.86, "lower_mark_eV": -8.2, "upper_mark_eV": -2.1}, "Ga 4p": {"electrons_per_atom": 2.4, "centre_eV": -2.6, "lower_mark_eV": -5.2, "upper_mark_eV": -0.2}}, "states_at_the_fermi_level_per_eV_per_atom": 0.62, "mean_states_per_eV_per_atom_in_ranges_from_the_fermi_level": {"−1.5 to 0 eV": 0.5, "−0.3 to 0 eV": 0.76, "0 to 0.3 eV": 0.52, "0 to 1.5 eV": 0.65}, "shares_at_the_fermi_level_percent": {"La 5d": 36, "Ga 4p": 32, "Pd 4d": 10, "Cu 3d": 6, "La 4f": 4, "Ga 4s": 1, "the rest": 10}, "states_at_the_fermi_level_per_eV_per_atom_of_its_element": {"La 5d": 0.88, "La 4f": 0.096, "Pd 4d": 0.26, "Cu 3d": 0.15, "Ga 4s": 0.034, "Ga 4p": 0.8}}, "ground_state": {"method": "r²SCAN", "program": "our DFT code", "energy_above_hull_meV_per_atom": 75, "magnetic_order": "none"}, "notes_on_the_results": {"notes": ["Within 1.5 eV of the Fermi level the density of states, per eV and atom and averaged over about 0.1 eV, is highest (0.85) at +0.45 eV. It stays above half of that from −0.42 to +0.88 eV. Within 1.5 eV of the Fermi level it is lowest (0.35) at −0.60 eV."]}, "run_times": {"this_property": ["Our DFT code, r²SCAN single point with density of states (4 atoms, 10×10×10 k-mesh, 18×18×18 k-mesh for the density of states): 54 s on 4 vCPUs (AMD EPYC)."]}}